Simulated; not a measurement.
{"formula": "Co3Ni4", "space_group": "I4/mmm", "property": "orbital make-up of the electronic states", "method": {"name": "r²SCAN, with Löwdin's projections of the states", "program": "our DFT code", "known_error": "In our tests on 61 crystals, our DFT code and VASP agreed within 0.05 eV on a centre and 1 point on a share nine times in ten, but another choice of orbitals often changes a share by 10 to 60% of itself, and typically moves a centre by 0.1 eV, or by 0.3 for an early metal's d and 0.7 for a metal's p."}, "notes": ["Our DFT code projects the states on free atoms' orbitals, made orthogonal by Löwdin's method, and our own script averages over energy, so counts and shares are approximate.", "A shell's centre is the mean energy of the middle 80% of its filled states, over all its element's atoms, and its marks are the means around their 10% and 90% points. Its count includes its share of the bonds, so a formally empty shell has one too.", "Energies are from the Fermi level, and states are counted down to −12 eV. A shell may have gaps between its marks, so its centre is a mean and needn't be a level. Weight in a distant band can pull a mark far out, and the centre too.", "Densities of states are of both spins, and are converged to about 5%, except beside narrow peaks and in dips. Those at the Fermi level are averaged over about 0.1 eV, so beside a steep edge they take in its tail.", "The rest of the states lies in shells that aren't named, such as most elements' outer s, or in no orbital, as between the atoms. Most metals' empty p shells aren't projected on, so their neighbours' counts and shares take in part of that weight.", "The remaining notes are on the crystal's structure and ground state.", "r²SCAN puts the magnetic metals Cr, Fe and Co too low in energy beside many of their compounds, so one that has been made can seem unstable, most of all where that element is among its competing phases.", "r²SCAN can give a metal moments that are too large, or that the real one lacks, and can choose the wrong order."], "values": {"filled_shells": {"Co 3d": {"electrons_per_atom": 7.7, "centre_eV": -3.01, "lower_mark_eV": -5.1, "upper_mark_eV": -0.9}, "Ni 3d": {"electrons_per_atom": 8.8, "centre_eV": -2.36, "lower_mark_eV": -4.4, "upper_mark_eV": -0.8}}, "states_at_the_fermi_level_per_eV_per_atom": 0.88, "mean_states_per_eV_per_atom_in_ranges_from_the_fermi_level": {"−1.5 to 0 eV": 1.48, "−0.3 to 0 eV": 0.88, "0 to 0.3 eV": 0.93, "0 to 1.5 eV": 0.93}, "shares_at_the_fermi_level_percent": {"Ni 3d": 50, "Co 3d": 40, "the rest": 10}, "states_at_the_fermi_level_per_eV_per_atom_of_its_element": {"Co 3d": 0.83, "Ni 3d": 0.77}}, "structure": {"cell": {"a": 2.459, "c": 24.513}, "sites": [["Co", "2a", 0, 0, 0], ["Co", "4e", 0, 0, 0.2855], ["Ni", "4e", 0, 0, 0.1434], ["Ni", "4e", 0, 0, 0.4287]], "relaxed_in": "r²SCAN", "starting_structure": "a calculated one from the Alexandria database"}, "ground_state": {"method": "r²SCAN", "program": "our DFT code", "energy_above_hull_meV_per_atom": 19, "magnetic_order": "ferromagnetic"}, "notes_on_the_results": {"notes": ["Within 1.5 eV of the Fermi level the density of states, per eV and atom and averaged over about 0.1 eV, is highest (2.84) at −1.35 eV. Within 1.5 eV of the Fermi level it is lowest (0.37) at the upper end of that range."]}, "run_times": {"this_property": ["Our DFT code, r²SCAN single point with density of states (7 atoms, 14×14×14 k-mesh, 27×27×27 k-mesh for the density of states, spin-polarised): 87 s on 16 vCPUs (AMD EPYC)."]}}